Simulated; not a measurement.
{"material": "amorphous Al₀.₆Zr₀.₄O₁.₄₆N₀.₁₆ on GaN", "family": "amorphous insulators on GaN and silicon carbide", "design": {"channel": "GaN", "host": "Al", "guest": "Zr", "share": 0.4, "nitrogen": 0.1}, "what": "one periodic stack of amorphous Al₀.₆Zr₀.₄O₁.₄₆N₀.₁₆ and GaN(0001), with two interfaces", "formula": "Al27Ga120Zr18H18N127O75", "method": "Quenched from the melt with the learned potential PET-MAD, and partly relaxed in r²SCAN with the channel's inner planes held. The barriers use this stack's line-up, HSE06 edges for the channel, and dielectric-dependent PBE0 edges for the vibrating glass. The channel is two mirrored halves, whose backs are capped with hydrogen and face each other across a gap.", "check_against_measurements": {"summary": "Barriers for holes were compared with 18 photoemission values from three groups, mostly of simple oxides on GaN. A change of insulator within one group's values was 0.63 eV off, against 1.03 eV for predicting no change, but among the metal oxides alone it was hardly better than predicting no change. Barriers for electrons failed the same check (1.6 eV off, no better than no change), and oxynitrides, the interface's own dipole and the other properties are unchecked.", "properties": {"barrier for holes": {"bar": "missed, with an error in a change of 0.63 eV, where 0.5 was allowed and predicting no change gives 1.03", "least_change_taken_as_resolved": "0.65 eV"}}, "failed": {"barrier for electrons": "an error in a change of 1.63 eV, against a bar of 0.50 and 1.60 for predicting no change"}}, "known_limit": "Against 12 measured cases on GaN and SiC, ten of this method's conduction edges were within about 0.8 eV, as often high as low. MgO's was about 3 eV too low, and that of an oxide of Al and Ti 1.5 eV too high. So a change in the barrier for electrons between insulators was no better than predicting none.", "caveats": ["By our own rule, a cell is partly crystallised if its cations' strongest Bragg peak is over half a perfect crystal's. Glassy ones have 0.15 to 0.4 of it, and some lie between.", "The hybrid's gaps of these glasses can miss those of real films by about 2 eV either way. Silica's is 9.9 eV against a measured 8.9 (Afanas'ev and Stesmans, 2000), and MgO's barriers on GaN are 2.3 eV for holes and 0.1 for electrons, against a measured 1.2 and 2.8 (Supardan and colleagues, 2019)."], "against_photoemission": "This very pair wasn't compared. In the check's Al₂O₃ on GaN, the insulator's conduction edge over the channel's valence edge is 0.13 eV above the median of 3 series of measurements (whose values span 0.8 eV), and the barrier for holes is within 0.1 eV of the median of 2 series of measurements (whose values span 0.8 eV). In the check's Al₀.₆₄Ti₀.₃₆O₁.₆₈ on GaN, the insulator's conduction edge over the channel's valence edge is 1.55 eV above one group's measured value, and the barrier for holes is 0.66 eV above one group's measured value. Nitrogen moves the valence edge, and this design may miss by another amount.", "quench_ps": 13.8, "partly_crystallised": false, "strongest_bragg_peak_of_the_cations": 0.245, "barriers_ev": {"electrons": 2.162, "holes": 0.441}, "r2scan_gap_at_one_k_point_ev": 1.769, "largest_force_left_ev_angstrom": 0.337, "structure_from_learned_potential": {"lattice_angstrom": [[9.567, 5.524, 0.0], [-9.567, 5.524, 0.0], [0.0, 0.0, 45.287]], "sites_fractional": [["Ga", 0.0049, 0.5054, 0.6194], ["Ga", 0.168, 0.8368, 0.6166], ["Ga", 0.9993, 0.0023, 0.6231], ["Ga", 0.1675, 0.3375, 0.6174], ["Ga", 0.3402, 0.6709, 0.6176], ["Ga", 0.3333, 0.1679, 0.6147], ["Ga", 0.5014, 0.5035, 0.6182], ["Ga", 0.6722, 0.8409, 0.6193], ["Ga", 0.5002, 0.9991, 0.6173], ["Ga", 0.6661, 0.334, 0.6237], ["Ga", 0.8392, 0.6698, 0.6196], ["Ga", 0.8374, 0.1775, 0.6229], ["N", 0.1718, 0.6702, 0.6052], ["N", 0.3361, 0.0021, 0.6032], ["N", 0.1637, 0.1674, 0.6056], ["N", 0.3358, 0.5023, 0.604], ["N", 0.5054, 0.836, 0.6039], ["N", 0.5041, 0.3376, 0.6051], ["N", 0.6706, 0.6712, 0.6069], ["N", 0.8381, 0.0092, 0.6067], ["N", 0.6681, 0.17, 0.607], ["N", 0.8328, 0.4985, 0.6065], ["N", 0.0006, 0.8391, 0.6049], ["N", 0.0008, 0.3377, 0.6052], ["Ga", 0.1671, 0.6666, 0.5619], ["Ga", 0.3339, 0.9998, 0.5608], ["Ga", 0.1645, 0.1657, 0.5621], ["Ga", 0.3337, 0.5001, 0.5614], ["Ga", 0.5011, 0.8337, 0.5614], ["Ga", 0.5022, 0.3346, 0.562], ["Ga", 0.6677, 0.6678, 0.5626], ["Ga", 0.8349, 0.0022, 0.5632], ["Ga", 0.668, 0.1681, 0.5632], ["Ga", 0.8326, 0.4991, 0.563], ["Ga", 0.9995, 0.8348, 0.5622], ["Ga", 0.999, 0.3332, 0.5622], ["N", 0.0, 0.5, 0.5481], ["N", 0.1667, 0.8333, 0.5481], ["N", 0.0, 0.0, 0.5481], ["N", 0.1667, 0.3333, 0.5481], ["N", 0.3333, 0.6667, 0.5481], ["N", 0.3333, 0.1667, 0.5481], ["N", 0.5, 0.5, 0.5481], ["N", 0.6667, 0.8333, 0.5481], ["N", 0.5, 0.0, 0.5481], ["N", 0.6667, 0.3333, 0.5481], ["N", 0.8333, 0.6667, 0.5481], ["N", 0.8333, 0.1667, 0.5481], ["Ga", 0.0, 0.5, 0.5048], ["Ga", 0.1667, 0.8333, 0.5048], ["Ga", 0.0, 0.0, 0.5048], ["Ga", 0.1667, 0.3333, 0.5048], ["Ga", 0.3333, 0.6667, 0.5048], ["Ga", 0.3333, 0.1667, 0.5048], ["Ga", 0.5, 0.5, 0.5048], ["Ga", 0.6667, 0.8333, 0.5048], ["Ga", 0.5, 0.0, 0.5048], ["Ga", 0.6667, 0.3333, 0.5048], ["Ga", 0.8333, 0.6667, 0.5048], ["Ga", 0.8333, 0.1667, 0.5048], ["N", 0.1667, 0.6667, 0.4907], ["N", 0.3333, 1.0, 0.4907], ["N", 0.1667, 0.1667, 0.4907], ["N", 0.3333, 0.5, 0.4907], ["N", 0.5, 0.8333, 0.4907], ["N", 0.5, 0.3333, 0.4907], ["N", 0.6667, 0.6667, 0.4907], ["N", 0.8333, 1.0, 0.4907], ["N", 0.6667, 0.1667, 0.4907], ["N", 0.8333, 0.5, 0.4907], ["N", 0.0, 0.8333, 0.4907], ["N", 1.0, 0.3333, 0.4907], ["Ga", 0.1667, 0.6667, 0.4475], ["Ga", 0.3333, 1.0, 0.4475], ["Ga", 0.1667, 0.1667, 0.4475], ["Ga", 0.3333, 0.5, 0.4475], ["Ga", 0.5, 0.8333, 0.4475], ["Ga", 0.5, 0.3333, 0.4475], ["Ga", 0.6667, 0.6667, 0.4475], ["Ga", 0.8333, 1.0, 0.4475], ["Ga", 0.6667, 0.1667, 0.4475], ["Ga", 0.8333, 0.5, 0.4475], ["Ga", 0.0, 0.8333, 0.4475], ["Ga", 1.0, 0.3333, 0.4475], ["N", 0.0, 0.5, 0.4334], ["N", 0.1667, 0.8333, 0.4334], ["N", 0.0, 0.0, 0.4334], ["N", 0.1667, 0.3333, 0.4334], ["N", 0.3333, 0.6667, 0.4334], ["N", 0.3333, 0.1667, 0.4334], ["N", 0.5, 0.5, 0.4334], ["N", 0.6667, 0.8333, 0.4334], ["N", 0.5, 0.0, 0.4334], ["N", 0.6667, 0.3333, 0.4334], ["N", 0.8333, 0.6667, 0.4334], ["N", 0.8333, 0.1667, 0.4334], ["Ga", 0.0, 0.5, 0.3902], ["Ga", 0.1667, 0.8333, 0.3902], ["Ga", 0.0, 0.0, 0.3902], ["Ga", 0.1667, 0.3333, 0.3902], ["Ga", 0.3333, 0.6667, 0.3902], ["Ga", 0.3333, 0.1667, 0.3902], ["Ga", 0.5, 0.5, 0.3902], ["Ga", 0.6667, 0.8333, 0.3902], ["Ga", 0.5, 0.0, 0.3902], ["Ga", 0.6667, 0.3333, 0.3902], ["Ga", 0.8333, 0.6667, 0.3902], ["Ga", 0.8333, 0.1667, 0.3902], ["N", 0.1667, 0.6667, 0.376], ["N", 0.3333, 1.0, 0.376], ["N", 0.1667, 0.1667, 0.376], ["N", 0.3333, 0.5, 0.376], ["N", 0.5, 0.8333, 0.376], ["N", 0.5, 0.3333, 0.376], ["N", 0.6667, 0.6667, 0.376], ["N", 0.8333, 1.0, 0.376], ["N", 0.6667, 0.1667, 0.376], ["N", 0.8333, 0.5, 0.376], ["N", 0.0, 0.8333, 0.376], ["N", 1.0, 0.3333, 0.376], ["H", 0.3333, 1.0, 0.3535], ["H", 0.1667, 0.1667, 0.3535], ["H", 0.3333, 0.5, 0.3535], ["H", 0.5, 0.8333, 0.3535], ["H", 0.6667, 0.6667, 0.3535], ["H", 0.6667, 0.1667, 0.3535], ["H", 0.8333, 0.5, 0.3535], ["H", 0.0, 0.8333, 0.3535], ["H", 1.0, 0.3333, 0.3535], ["Ga", 0.0008, 0.5078, 0.9972], ["Ga", 0.1668, 0.8317, 0.0006], ["Ga", 0.0025, 0.9989, 0.0017], ["Ga", 0.1671, 0.3343, 0.0065], ["Ga", 0.3304, 0.6671, 0.9977], ["Ga", 0.3396, 0.1702, 0.9986], ["Ga", 0.5012, 0.4998, 0.0009], ["Ga", 0.6713, 0.835, 0.9992], ["Ga", 0.499, 1.0, 0.9993], ["Ga", 0.6723, 0.3326, 0.0007], ["Ga", 0.8311, 0.6615, 0.9992], ["Ga", 0.8305, 0.1634, 0.0011], ["N", 0.1658, 0.6657, 0.0148], ["N", 0.3327, 0.0022, 0.014], ["N", 0.1726, 0.1695, 0.0145], ["N", 0.3349, 0.5013, 0.0141], ["N", 0.5009, 0.8323, 0.0124], ["N", 0.5042, 0.3346, 0.0139], ["N", 0.6664, 0.6663, 0.0143], ["N", 0.8353, 0.9999, 0.0152], ["N", 0.6652, 0.1633, 0.0152], ["N", 0.8359, 0.5001, 0.0148], ["N", 0.9978, 0.8289, 0.0138], ["N", 0.9994, 0.3366, 0.0123], ["Ga", 0.1663, 0.6662, 0.0571], ["Ga", 0.3335, 0.0003, 0.057], ["Ga", 0.168, 0.1658, 0.0581], ["Ga", 0.3353, 0.5024, 0.0578], ["Ga", 0.5003, 0.8334, 0.0562], ["Ga", 0.5008, 0.3333, 0.0571], ["Ga", 0.6675, 0.6672, 0.0571], ["Ga", 0.8328, 0.9993, 0.0576], ["Ga", 0.6657, 0.1659, 0.0576], ["Ga", 0.8341, 0.5005, 0.0572], ["Ga", 0.9994, 0.8316, 0.0571], ["Ga", 0.9982, 0.3345, 0.0574], ["N", 0.0, 0.5, 0.0715], ["N", 0.1667, 0.8333, 0.0715], ["N", 0.0, 0.0, 0.0715], ["N", 0.1667, 0.3333, 0.0715], ["N", 0.3333, 0.6667, 0.0715], ["N", 0.3333, 0.1667, 0.0715], ["N", 0.5, 0.5, 0.0715], ["N", 0.6667, 0.8333, 0.0715], ["N", 0.5, 0.0, 0.0715], ["N", 0.6667, 0.3333, 0.0715], ["N", 0.8333, 0.6667, 0.0715], ["N", 0.8333, 0.1667, 0.0715], ["Ga", 0.0, 0.5, 0.1147], ["Ga", 0.1667, 0.8333, 0.1147], ["Ga", 0.0, 0.0, 0.1147], ["Ga", 0.1667, 0.3333, 0.1147], ["Ga", 0.3333, 0.6667, 0.1147], ["Ga", 0.3333, 0.1667, 0.1147], ["Ga", 0.5, 0.5, 0.1147], ["Ga", 0.6667, 0.8333, 0.1147], ["Ga", 0.5, 0.0, 0.1147], ["Ga", 0.6667, 0.3333, 0.1147], ["Ga", 0.8333, 0.6667, 0.1147], ["Ga", 0.8333, 0.1667, 0.1147], ["N", 0.1667, 0.6667, 0.1288], ["N", 0.3333, 1.0, 0.1288], ["N", 0.1667, 0.1667, 0.1288], ["N", 0.3333, 0.5, 0.1288], ["N", 0.5, 0.8333, 0.1288], ["N", 0.5, 0.3333, 0.1288], ["N", 0.6667, 0.6667, 0.1288], ["N", 0.8333, 1.0, 0.1288], ["N", 0.6667, 0.1667, 0.1288], ["N", 0.8333, 0.5, 0.1288], ["N", 0.0, 0.8333, 0.1288], ["N", 1.0, 0.3333, 0.1288], ["Ga", 0.1667, 0.6667, 0.172], ["Ga", 0.3333, 1.0, 0.172], ["Ga", 0.1667, 0.1667, 0.172], ["Ga", 0.3333, 0.5, 0.172], ["Ga", 0.5, 0.8333, 0.172], ["Ga", 0.5, 0.3333, 0.172], ["Ga", 0.6667, 0.6667, 0.172], ["Ga", 0.8333, 1.0, 0.172], ["Ga", 0.6667, 0.1667, 0.172], ["Ga", 0.8333, 0.5, 0.172], ["Ga", 0.0, 0.8333, 0.172], ["Ga", 1.0, 0.3333, 0.172], ["N", 0.0, 0.5, 0.1862], ["N", 0.1667, 0.8333, 0.1862], ["N", 0.0, 0.0, 0.1862], ["N", 0.1667, 0.3333, 0.1862], ["N", 0.3333, 0.6667, 0.1862], ["N", 0.3333, 0.1667, 0.1862], ["N", 0.5, 0.5, 0.1862], ["N", 0.6667, 0.8333, 0.1862], ["N", 0.5, 0.0, 0.1862], ["N", 0.6667, 0.3333, 0.1862], ["N", 0.8333, 0.6667, 0.1862], ["N", 0.8333, 0.1667, 0.1862], ["Ga", 0.0, 0.5, 0.2294], ["Ga", 0.1667, 0.8333, 0.2294], ["Ga", 0.0, 0.0, 0.2294], ["Ga", 0.1667, 0.3333, 0.2294], ["Ga", 0.3333, 0.6667, 0.2294], ["Ga", 0.3333, 0.1667, 0.2294], ["Ga", 0.5, 0.5, 0.2294], ["Ga", 0.6667, 0.8333, 0.2294], ["Ga", 0.5, 0.0, 0.2294], ["Ga", 0.6667, 0.3333, 0.2294], ["Ga", 0.8333, 0.6667, 0.2294], ["Ga", 0.8333, 0.1667, 0.2294], ["N", 0.1667, 0.6667, 0.2435], ["N", 0.3333, 1.0, 0.2435], ["N", 0.1667, 0.1667, 0.2435], ["N", 0.3333, 0.5, 0.2435], ["N", 0.5, 0.8333, 0.2435], ["N", 0.5, 0.3333, 0.2435], ["N", 0.6667, 0.6667, 0.2435], ["N", 0.8333, 1.0, 0.2435], ["N", 0.6667, 0.1667, 0.2435], ["N", 0.8333, 0.5, 0.2435], ["N", 0.0, 0.8333, 0.2435], ["N", 1.0, 0.3333, 0.2435], ["H", 0.3333, 1.0, 0.2661], ["H", 0.1667, 0.1667, 0.2661], ["H", 0.3333, 0.5, 0.2661], ["H", 0.5, 0.8333, 0.2661], ["H", 0.6667, 0.6667, 0.2661], ["H", 0.6667, 0.1667, 0.2661], ["H", 0.8333, 0.5, 0.2661], ["H", 0.0, 0.8333, 0.2661], ["H", 1.0, 0.3333, 0.2661], ["Zr", 0.5687, 0.1898, 0.7756], ["O", 0.196, 0.0035, 0.7004], ["Zr", 0.3125, 0.9861, 0.932], ["N", 0.1735, 0.5295, 0.7934], ["O", 0.8899, 0.0393, 0.746], ["O", 0.2398, 0.8264, 0.7385], ["Zr", 0.6871, 0.2108, 0.6967], ["Zr", 0.9989, 0.8207, 0.8823], ["O", 0.9115, 0.8953, 0.7998], ["O", 0.4967, 0.0223, 0.9589], ["O", 0.8116, 0.1326, 0.9611], ["O", 0.4638, 0.0868, 0.7019], ["O", 0.6146, 0.3514, 0.8043], ["O", 0.0217, 0.0181, 0.9625], ["O", 0.7109, 0.3293, 0.9616], ["Al", 0.3647, 0.0028, 0.7343], ["O", 0.417, 0.8232, 0.8196], ["O", 0.0982, 0.2846, 0.8597], ["Zr", 0.0301, 0.3674, 0.6896], ["O", 0.371, 0.4041, 0.8061], ["O", 0.1574, 0.8212, 0.8504], ["Al", 0.3804, 0.3067, 0.7391], ["O", 0.7205, 0.7637, 0.7445], ["O", 0.3893, 0.6724, 0.6577], ["O", 0.7073, 0.0112, 0.9112], ["O", 0.0393, 0.025, 0.8572], ["O", 0.4487, 0.7849, 0.7125], ["Al", 0.3354, 0.5067, 0.6746], ["Zr", 0.1702, 0.1747, 0.8858], ["Zr", 0.7023, 0.5518, 0.8789], ["O", 0.6467, 0.3465, 0.8634], ["Al", 0.6866, 0.5972, 0.7583], ["O", 0.3742, 0.3012, 0.9028], ["N", 0.6389, 0.325, 0.6661], ["Zr", 0.6736, 0.158, 0.9331], ["Al", 0.878, 0.8934, 0.7604], ["O", 0.458, 0.7609, 0.8845], ["O", 0.873, 0.4156, 0.7053], ["Al", 0.1669, 0.1414, 0.6875], ["O", 0.2898, 0.6373, 0.9595], ["O", 0.7891, 0.6166, 0.9593], ["O", 0.1796, 0.3689, 0.6581], ["Al", 0.2339, 0.234, 0.7957], ["Zr", 0.7697, 0.3112, 0.833], ["O", 0.2168, 0.2521, 0.7561], ["N", 0.8539, 0.1996, 0.6659], ["O", 0.0681, 0.2212, 0.8006], ["O", 0.0861, 0.7535, 0.7915], ["O", 0.673, 0.8766, 0.6602], ["O", 0.6974, 0.0194, 0.7059], ["O", 0.534, 0.4537, 0.7469], ["O", 0.4697, 0.4743, 0.6597], ["O", 0.9953, 0.5453, 0.9569], ["Al", 0.0798, 0.9087, 0.7919], ["O", 0.3582, 0.1435, 0.86], ["O", 0.8393, 0.3427, 0.9145], ["O", 0.4968, 0.1179, 0.9074], ["O", 0.7048, 0.8224, 0.9593], ["Zr", 0.6136, 0.8865, 0.745], ["O", 0.0205, 0.5177, 0.6605], ["O", 0.5045, 0.0009, 0.7552], ["Al", 0.465, 0.352, 0.9374], ["O", 0.4329, 0.6943, 0.7676], ["Zr", 0.6571, 0.8403, 0.8861], ["Zr", 0.2709, 0.6534, 0.7409], ["Zr", 0.9273, 0.1145, 0.8368], ["O", 0.0305, 0.8864, 0.7534], ["O", 0.1482, 0.5426, 0.906], ["Al", 0.0338, 0.8535, 0.6789], ["O", 0.1878, 0.8291, 0.9605], ["Zr", 0.358, 0.6136, 0.8114], ["N", 0.8471, 0.7167, 0.8523], ["O", 0.8279, 0.1986, 0.8619], ["O", 0.0681, 0.2099, 0.7055], ["N", 0.2385, 0.0666, 0.8037], ["O", 0.4566, 0.9546, 0.6576], ["O", 0.5573, 0.5386, 0.8497], ["O", 0.0612, 0.5782, 0.7426], ["O", 0.8397, 0.5861, 0.7521], ["O", 0.9055, 0.4439, 0.7942], ["O", 0.3659, 0.1913, 0.9577], ["Al", 0.8268, 0.0236, 0.6784], ["O", 0.7127, 0.2794, 0.7444], ["Al", 0.6627, 0.6564, 0.945], ["Zr", 0.9959, 0.36, 0.8882], ["O", 0.8439, 0.206, 0.807], ["Al", 0.5052, 0.839, 0.6758], ["Al", 0.8828, 0.4448, 0.7501], ["O", 0.987, 0.3238, 0.7498], ["Al", 0.9168, 0.5702, 0.6822], ["N", 0.99, 0.9988, 0.6666], ["Al", 0.598, 0.9447, 0.8178], ["Al", 0.4729, 0.3229, 0.673], ["Al", 0.0055, 0.3457, 0.7894], ["Al", 0.1666, 0.6593, 0.9399], ["O", 0.2413, 0.5102, 0.7067], ["O", 0.2311, 0.6111, 0.8483], ["O", 0.565, 0.0946, 0.8187], ["O", 0.8713, 0.8928, 0.9033], ["Al", 0.7698, 0.7748, 0.8237], ["O", 0.4016, 0.1647, 0.752], ["O", 0.6352, 0.6575, 0.9068], ["Zr", 0.3267, 0.9938, 0.833], ["O", 0.167, 0.0054, 0.9073], ["O", 0.2486, 0.7984, 0.9095], ["O", 0.9984, 0.7205, 0.7053], ["Zr", 0.8888, 0.0238, 0.9357], ["Al", 0.3305, 0.006, 0.6736], ["Al", 0.0405, 0.1991, 0.7444], ["O", 0.9447, 0.4676, 0.8528], ["O", 0.6733, 0.9369, 0.7849], ["Al", 0.5494, 0.4646, 0.8151], ["O", 0.5043, 0.5022, 0.9592], ["N", 0.7185, 0.9038, 0.8415], ["Al", 0.2787, 0.6871, 0.8844], ["O", 0.0358, 0.2054, 0.913], ["O", 0.894, 0.6287, 0.9051], ["O", 0.3356, 0.1607, 0.6561], ["O", 0.3444, 0.2929, 0.7009], ["O", 0.6648, 0.6305, 0.7973], ["Al", 0.8233, 0.4881, 0.9369], ["Zr", 0.0775, 0.6155, 0.8218], ["Al", 0.04, 0.7309, 0.7444], ["O", 0.1767, 0.8641, 0.6567], ["O", 0.8818, 0.6821, 0.6592], ["O", 0.6263, 0.4088, 0.9178], ["Al", 0.4944, 0.2495, 0.8854]]}, "structure_after_r2scan": {"lattice_angstrom": [[9.567, 5.524, 0.0], [-9.567, 5.524, 0.0], [0.0, 0.0, 45.287]], "sites_fractional": [["Ga", 0.0003, 0.5024, 0.6193], ["Ga", 0.1656, 0.8353, 0.6171], ["Ga", 0.9973, 0.001, 0.6237], ["Ga", 0.1647, 0.3377, 0.6173], ["Ga", 0.3382, 0.6699, 0.6179], ["Ga", 0.3335, 0.1671, 0.6152], ["Ga", 0.4973, 0.5021, 0.6184], ["Ga", 0.6689, 0.8392, 0.6196], ["Ga", 0.4966, 0.997, 0.6177], ["Ga", 0.6666, 0.3369, 0.6241], ["Ga", 0.8332, 0.667, 0.6171], ["Ga", 0.8343, 0.1749, 0.6238], ["N", 0.169, 0.6685, 0.6057], ["N", 0.3333, 0.0002, 0.6032], ["N", 0.1633, 0.1672, 0.6063], ["N", 0.3333, 0.5019, 0.6038], ["N", 0.503, 0.8352, 0.6039], ["N", 0.5033, 0.3377, 0.6053], ["N", 0.6652, 0.6698, 0.6061], ["N", 0.8361, 0.0075, 0.607], ["N", 0.6652, 0.1694, 0.6078], ["N", 0.8307, 0.4973, 0.6053], ["N", 0.9989, 0.8383, 0.6047], ["N", 0.9966, 0.3347, 0.6051], ["Ga", 0.1668, 0.6664, 0.5622], ["Ga", 0.3336, 0.9995, 0.561], ["Ga", 0.1645, 0.1657, 0.5625], ["Ga", 0.3335, 0.5002, 0.5614], ["Ga", 0.5009, 0.8337, 0.5615], ["Ga", 0.5023, 0.3347, 0.5622], ["Ga", 0.6663, 0.6676, 0.5624], ["Ga", 0.8346, 0.0021, 0.5635], ["Ga", 0.6676, 0.1681, 0.5636], ["Ga", 0.8323, 0.4984, 0.5625], ["Ga", 0.9999, 0.8352, 0.5621], ["Ga", 0.9983, 0.3327, 0.5623], ["N", 0.0, 0.5, 0.5481], ["N", 0.1667, 0.8333, 0.5481], ["N", 0.0, 0.0, 0.5481], ["N", 0.1667, 0.3333, 0.5481], ["N", 0.3333, 0.6667, 0.5481], ["N", 0.3333, 0.1667, 0.5481], ["N", 0.5, 0.5, 0.5481], ["N", 0.6667, 0.8333, 0.5481], ["N", 0.5, 0.0, 0.5481], ["N", 0.6667, 0.3333, 0.5481], ["N", 0.8333, 0.6667, 0.5481], ["N", 0.8333, 0.1667, 0.5481], ["Ga", 0.0, 0.5, 0.5048], ["Ga", 0.1667, 0.8333, 0.5048], ["Ga", 0.0, 0.0, 0.5048], ["Ga", 0.1667, 0.3333, 0.5048], ["Ga", 0.3333, 0.6667, 0.5048], ["Ga", 0.3333, 0.1667, 0.5048], ["Ga", 0.5, 0.5, 0.5048], ["Ga", 0.6667, 0.8333, 0.5048], ["Ga", 0.5, 0.0, 0.5048], ["Ga", 0.6667, 0.3333, 0.5048], ["Ga", 0.8333, 0.6667, 0.5048], ["Ga", 0.8333, 0.1667, 0.5048], ["N", 0.1667, 0.6667, 0.4907], ["N", 0.3333, 1.0, 0.4907], ["N", 0.1667, 0.1667, 0.4907], ["N", 0.3333, 0.5, 0.4907], ["N", 0.5, 0.8333, 0.4907], ["N", 0.5, 0.3333, 0.4907], ["N", 0.6667, 0.6667, 0.4907], ["N", 0.8333, 1.0, 0.4907], ["N", 0.6667, 0.1667, 0.4907], ["N", 0.8333, 0.5, 0.4907], ["N", 0.0, 0.8333, 0.4907], ["N", 1.0, 0.3333, 0.4907], ["Ga", 0.1667, 0.6667, 0.4475], ["Ga", 0.3333, 1.0, 0.4475], ["Ga", 0.1667, 0.1667, 0.4475], ["Ga", 0.3333, 0.5, 0.4475], ["Ga", 0.5, 0.8333, 0.4475], ["Ga", 0.5, 0.3333, 0.4475], ["Ga", 0.6667, 0.6667, 0.4475], ["Ga", 0.8333, 1.0, 0.4475], ["Ga", 0.6667, 0.1667, 0.4475], ["Ga", 0.8333, 0.5, 0.4475], ["Ga", 0.0, 0.8333, 0.4475], ["Ga", 1.0, 0.3333, 0.4475], ["N", 0.0, 0.5, 0.4334], ["N", 0.1667, 0.8333, 0.4334], ["N", 0.0, 0.0, 0.4334], ["N", 0.1667, 0.3333, 0.4334], ["N", 0.3333, 0.6667, 0.4334], ["N", 0.3333, 0.1667, 0.4334], ["N", 0.5, 0.5, 0.4334], ["N", 0.6667, 0.8333, 0.4334], ["N", 0.5, 0.0, 0.4334], ["N", 0.6667, 0.3333, 0.4334], ["N", 0.8333, 0.6667, 0.4334], ["N", 0.8333, 0.1667, 0.4334], ["Ga", 0.0, 0.5, 0.3902], ["Ga", 0.1667, 0.8333, 0.3902], ["Ga", 0.0, 0.0, 0.3902], ["Ga", 0.1667, 0.3333, 0.3902], ["Ga", 0.3333, 0.6667, 0.3902], ["Ga", 0.3333, 0.1667, 0.3902], ["Ga", 0.5, 0.5, 0.3902], ["Ga", 0.6667, 0.8333, 0.3902], ["Ga", 0.5, 0.0, 0.3902], ["Ga", 0.6667, 0.3333, 0.3902], ["Ga", 0.8333, 0.6667, 0.3902], ["Ga", 0.8333, 0.1667, 0.3902], ["N", 0.1667, 0.6667, 0.376], ["N", 0.3333, 1.0, 0.376], ["N", 0.1667, 0.1667, 0.376], ["N", 0.3333, 0.5, 0.376], ["N", 0.5, 0.8333, 0.376], ["N", 0.5, 0.3333, 0.376], ["N", 0.6667, 0.6667, 0.376], ["N", 0.8333, 1.0, 0.376], ["N", 0.6667, 0.1667, 0.376], ["N", 0.8333, 0.5, 0.376], ["N", 0.0, 0.8333, 0.376], ["N", 1.0, 0.3333, 0.376], ["H", 0.3333, 1.0, 0.3535], ["H", 0.1667, 0.1667, 0.3535], ["H", 0.3333, 0.5, 0.3535], ["H", 0.5, 0.8333, 0.3535], ["H", 0.6667, 0.6667, 0.3535], ["H", 0.6667, 0.1667, 0.3535], ["H", 0.8333, 0.5, 0.3535], ["H", 0.0, 0.8333, 0.3535], ["H", 1.0, 0.3333, 0.3535], ["Ga", 0.0005, 0.5062, 0.9972], ["Ga", 0.1659, 0.8298, 0.0015], ["Ga", 0.0017, 0.9969, 0.0018], ["Ga", 0.167, 0.3336, 0.006], ["Ga", 0.3283, 0.6631, 0.9979], ["Ga", 0.3393, 0.1689, 0.9985], ["Ga", 0.5, 0.4962, 0.0002], ["Ga", 0.6696, 0.8306, 0.9989], ["Ga", 0.4985, 0.998, 0.9998], ["Ga", 0.6725, 0.3305, 0.0009], ["Ga", 0.8305, 0.66, 0.9994], ["Ga", 0.8296, 0.1603, 0.0011], ["N", 0.1652, 0.6634, 0.0151], ["N", 0.3327, 0.0013, 0.0142], ["N", 0.1719, 0.1683, 0.0142], ["N", 0.3353, 0.4991, 0.0142], ["N", 0.4998, 0.8295, 0.0123], ["N", 0.5041, 0.3325, 0.0139], ["N", 0.6648, 0.6629, 0.0143], ["N", 0.8337, 0.9964, 0.0151], ["N", 0.6653, 0.1614, 0.0154], ["N", 0.8359, 0.4988, 0.0149], ["N", 0.997, 0.8273, 0.0142], ["N", 0.9986, 0.3344, 0.0122], ["Ga", 0.1662, 0.6658, 0.0572], ["Ga", 0.3336, 0.0004, 0.057], ["Ga", 0.168, 0.1658, 0.0578], ["Ga", 0.3354, 0.502, 0.0576], ["Ga", 0.5001, 0.8329, 0.0561], ["Ga", 0.5008, 0.3332, 0.0569], ["Ga", 0.667, 0.6666, 0.057], ["Ga", 0.8325, 0.9988, 0.0575], ["Ga", 0.6658, 0.1658, 0.0576], ["Ga", 0.8341, 0.5004, 0.0571], ["Ga", 0.9991, 0.8313, 0.0572], ["Ga", 0.9982, 0.3344, 0.0571], ["N", 0.0, 0.5, 0.0715], ["N", 0.1667, 0.8333, 0.0715], ["N", 0.0, 0.0, 0.0715], ["N", 0.1667, 0.3333, 0.0715], ["N", 0.3333, 0.6667, 0.0715], ["N", 0.3333, 0.1667, 0.0715], ["N", 0.5, 0.5, 0.0715], ["N", 0.6667, 0.8333, 0.0715], ["N", 0.5, 0.0, 0.0715], ["N", 0.6667, 0.3333, 0.0715], ["N", 0.8333, 0.6667, 0.0715], ["N", 0.8333, 0.1667, 0.0715], ["Ga", 0.0, 0.5, 0.1147], ["Ga", 0.1667, 0.8333, 0.1147], ["Ga", 0.0, 0.0, 0.1147], ["Ga", 0.1667, 0.3333, 0.1147], ["Ga", 0.3333, 0.6667, 0.1147], ["Ga", 0.3333, 0.1667, 0.1147], ["Ga", 0.5, 0.5, 0.1147], ["Ga", 0.6667, 0.8333, 0.1147], ["Ga", 0.5, 0.0, 0.1147], ["Ga", 0.6667, 0.3333, 0.1147], ["Ga", 0.8333, 0.6667, 0.1147], ["Ga", 0.8333, 0.1667, 0.1147], ["N", 0.1667, 0.6667, 0.1288], ["N", 0.3333, 1.0, 0.1288], ["N", 0.1667, 0.1667, 0.1288], ["N", 0.3333, 0.5, 0.1288], ["N", 0.5, 0.8333, 0.1288], ["N", 0.5, 0.3333, 0.1288], ["N", 0.6667, 0.6667, 0.1288], ["N", 0.8333, 1.0, 0.1288], ["N", 0.6667, 0.1667, 0.1288], ["N", 0.8333, 0.5, 0.1288], ["N", 0.0, 0.8333, 0.1288], ["N", 1.0, 0.3333, 0.1288], ["Ga", 0.1667, 0.6667, 0.172], ["Ga", 0.3333, 1.0, 0.172], ["Ga", 0.1667, 0.1667, 0.172], ["Ga", 0.3333, 0.5, 0.172], ["Ga", 0.5, 0.8333, 0.172], ["Ga", 0.5, 0.3333, 0.172], ["Ga", 0.6667, 0.6667, 0.172], ["Ga", 0.8333, 1.0, 0.172], ["Ga", 0.6667, 0.1667, 0.172], ["Ga", 0.8333, 0.5, 0.172], ["Ga", 0.0, 0.8333, 0.172], ["Ga", 1.0, 0.3333, 0.172], ["N", 0.0, 0.5, 0.1862], ["N", 0.1667, 0.8333, 0.1862], ["N", 0.0, 0.0, 0.1862], ["N", 0.1667, 0.3333, 0.1862], ["N", 0.3333, 0.6667, 0.1862], ["N", 0.3333, 0.1667, 0.1862], ["N", 0.5, 0.5, 0.1862], ["N", 0.6667, 0.8333, 0.1862], ["N", 0.5, 0.0, 0.1862], ["N", 0.6667, 0.3333, 0.1862], ["N", 0.8333, 0.6667, 0.1862], ["N", 0.8333, 0.1667, 0.1862], ["Ga", 0.0, 0.5, 0.2294], ["Ga", 0.1667, 0.8333, 0.2294], ["Ga", 0.0, 0.0, 0.2294], ["Ga", 0.1667, 0.3333, 0.2294], ["Ga", 0.3333, 0.6667, 0.2294], ["Ga", 0.3333, 0.1667, 0.2294], ["Ga", 0.5, 0.5, 0.2294], ["Ga", 0.6667, 0.8333, 0.2294], ["Ga", 0.5, 0.0, 0.2294], ["Ga", 0.6667, 0.3333, 0.2294], ["Ga", 0.8333, 0.6667, 0.2294], ["Ga", 0.8333, 0.1667, 0.2294], ["N", 0.1667, 0.6667, 0.2435], ["N", 0.3333, 1.0, 0.2435], ["N", 0.1667, 0.1667, 0.2435], ["N", 0.3333, 0.5, 0.2435], ["N", 0.5, 0.8333, 0.2435], ["N", 0.5, 0.3333, 0.2435], ["N", 0.6667, 0.6667, 0.2435], ["N", 0.8333, 1.0, 0.2435], ["N", 0.6667, 0.1667, 0.2435], ["N", 0.8333, 0.5, 0.2435], ["N", 0.0, 0.8333, 0.2435], ["N", 1.0, 0.3333, 0.2435], ["H", 0.3333, 1.0, 0.2661], ["H", 0.1667, 0.1667, 0.2661], ["H", 0.3333, 0.5, 0.2661], ["H", 0.5, 0.8333, 0.2661], ["H", 0.6667, 0.6667, 0.2661], ["H", 0.6667, 0.1667, 0.2661], ["H", 0.8333, 0.5, 0.2661], ["H", 0.0, 0.8333, 0.2661], ["H", 1.0, 0.3333, 0.2661], ["Zr", 0.5518, 0.1707, 0.7766], ["O", 0.2087, 0.0043, 0.7035], ["Zr", 0.3103, 0.9784, 0.9333], ["N", 0.1699, 0.5184, 0.7915], ["O", 0.9031, 0.0303, 0.7432], ["O", 0.2217, 0.8141, 0.7366], ["Zr", 0.6834, 0.2006, 0.6993], ["Zr", 0.9893, 0.8073, 0.8841], ["O", 0.9075, 0.8917, 0.8006], ["O", 0.4955, 0.0176, 0.9597], ["O", 0.8086, 0.1243, 0.9614], ["O", 0.4666, 0.0846, 0.7017], ["O", 0.6072, 0.3395, 0.8036], ["O", 0.0152, 0.0093, 0.9625], ["O", 0.7103, 0.3233, 0.962], ["Al", 0.3434, 0.9968, 0.7327], ["O", 0.4092, 0.8119, 0.8186], ["O", 0.0919, 0.2708, 0.8603], ["Zr", 0.0243, 0.3671, 0.6895], ["O", 0.3691, 0.3968, 0.8053], ["O", 0.1721, 0.7786, 0.8583], ["Al", 0.376, 0.3038, 0.7384], ["O", 0.7123, 0.7574, 0.7448], ["O", 0.3866, 0.6708, 0.6577], ["O", 0.6993, 0.0001, 0.9115], ["O", 0.0343, 0.0119, 0.8578], ["O", 0.4365, 0.7747, 0.7122], ["Al", 0.3293, 0.5058, 0.675], ["Zr", 0.1618, 0.16, 0.8867], ["Zr", 0.6927, 0.5377, 0.879], ["O", 0.6358, 0.3307, 0.8634], ["Al", 0.6799, 0.5904, 0.7578], ["O", 0.3784, 0.2853, 0.9003], ["N", 0.6582, 0.3521, 0.6679], ["Zr", 0.672, 0.1515, 0.9335], ["Al", 0.8692, 0.8843, 0.7613], ["O", 0.4452, 0.7663, 0.8807], ["O", 0.864, 0.4011, 0.7069], ["Al", 0.1579, 0.1266, 0.6907], ["O", 0.2806, 0.6207, 0.9602], ["O", 0.7887, 0.6147, 0.9598], ["O", 0.1728, 0.3799, 0.6571], ["Al", 0.2319, 0.224, 0.7955], ["Zr", 0.7648, 0.2969, 0.8334], ["O", 0.2137, 0.2481, 0.7557], ["N", 0.8468, 0.1903, 0.6668], ["O", 0.0668, 0.2121, 0.801], ["O", 0.1189, 0.7785, 0.8031], ["O", 0.6693, 0.8715, 0.6604], ["O", 0.6871, 0.007, 0.7065], ["O", 0.5274, 0.4548, 0.7443], ["O", 0.4618, 0.4699, 0.6598], ["O", 0.9932, 0.5398, 0.9568], ["Al", 0.0778, 0.905, 0.7923], ["O", 0.3478, 0.0947, 0.8585], ["O", 0.8362, 0.3341, 0.9147], ["O", 0.4963, 0.114, 0.9087], ["O", 0.6988, 0.8123, 0.9589], ["Zr", 0.594, 0.8708, 0.7457], ["O", 0.9909, 0.501, 0.66], ["O", 0.4795, 0.983, 0.7549], ["Al", 0.467, 0.3434, 0.9359], ["O", 0.4277, 0.689, 0.7671], ["Zr", 0.6389, 0.8282, 0.886], ["Zr", 0.2592, 0.6467, 0.7416], ["Zr", 0.9241, 0.1027, 0.8369], ["O", 0.013, 0.8554, 0.7555], ["O", 0.1389, 0.5434, 0.9039], ["Al", 0.0062, 0.8258, 0.6754], ["O", 0.1851, 0.8246, 0.9617], ["Zr", 0.351, 0.596, 0.8108], ["N", 0.845, 0.702, 0.8524], ["O", 0.8227, 0.1868, 0.8622], ["O", 0.0672, 0.211, 0.7046], ["N", 0.2408, 0.0607, 0.8024], ["O", 0.4497, 0.947, 0.6574], ["O", 0.554, 0.5293, 0.8491], ["O", 0.0495, 0.5689, 0.7435], ["O", 0.8275, 0.5703, 0.7514], ["O", 0.9017, 0.4344, 0.7948], ["O", 0.3642, 0.1879, 0.9574], ["Al", 0.822, 0.0163, 0.6797], ["O", 0.7033, 0.2617, 0.7459], ["Al", 0.6585, 0.6457, 0.944], ["Zr", 0.993, 0.3514, 0.8886], ["O", 0.8425, 0.1963, 0.8077], ["Al", 0.5025, 0.8362, 0.6766], ["Al", 0.8732, 0.4303, 0.7517], ["O", 0.9781, 0.3124, 0.7502], ["Al", 0.8621, 0.5312, 0.6796], ["N", 0.9865, 0.9886, 0.6676], ["Al", 0.5926, 0.9319, 0.8177], ["Al", 0.4753, 0.3246, 0.6737], ["Al", 0.0018, 0.3343, 0.7896], ["Al", 0.1658, 0.6517, 0.9396], ["O", 0.2318, 0.5057, 0.7069], ["O", 0.2288, 0.5841, 0.847], ["O", 0.5584, 0.08, 0.8185], ["O", 0.8633, 0.8789, 0.9037], ["Al", 0.7671, 0.7637, 0.8246], ["O", 0.3985, 0.1639, 0.7507], ["O", 0.6233, 0.6487, 0.9059], ["Zr", 0.3112, 0.9499, 0.8295], ["O", 0.1608, 0.9932, 0.908], ["O", 0.2582, 0.7966, 0.9129], ["O", 0.9676, 0.6946, 0.7019], ["Zr", 0.8788, 0.0093, 0.936], ["Al", 0.3286, 0.0017, 0.6739], ["Al", 0.0402, 0.1967, 0.7436], ["O", 0.9383, 0.454, 0.8534], ["O", 0.6709, 0.937, 0.7839], ["Al", 0.5471, 0.4557, 0.8146], ["O", 0.5002, 0.4928, 0.9585], ["N", 0.7111, 0.8907, 0.8415], ["Al", 0.2612, 0.6962, 0.8806], ["O", 0.03, 0.1931, 0.9135], ["O", 0.89, 0.6213, 0.9058], ["O", 0.3535, 0.1601, 0.6557], ["O", 0.337, 0.2854, 0.7001], ["O", 0.6632, 0.6218, 0.797], ["Al", 0.8199, 0.483, 0.9373], ["Zr", 0.0759, 0.5987, 0.8235], ["Al", 0.0194, 0.7123, 0.7391], ["O", 0.1682, 0.8636, 0.6571], ["O", 0.8608, 0.6706, 0.6567], ["O", 0.6369, 0.4206, 0.9198], ["Al", 0.4778, 0.2153, 0.8814]]}, "definitions": "The barrier for holes is the channel's valence edge less the insulator's, and that for electrons is the insulator's conduction edge less the channel's. By our own rule, the glass's valence edge passes over one filled level for every 20 anions, which in oxides usually puts it 0.2 to 0.7 eV under the highest, and with nitrogen can put it further. Its conduction edge passes over up to as many empty levels that are spread over fewer than ten atoms.", "run_times": ["r²SCAN and HSE06 on the channel's crystal (4 atoms): 11 s on 16 vCPUs (Intel Xeon).", "melt, quench and vibrations of the glass with PET-MAD, 6 runs (118 atoms): 1,166 to 4,016 s each on 4 vCPUs (AMD EPYC, Intel Xeon).", "r²SCAN relaxation of the glass in the DFT code, 6 runs (118 atoms): 136 to 766 s each on 16 vCPUs (AMD EPYC, Intel Xeon).", "levels of the glass in the DFT code, once with HSE06 and twice with dielectric-dependent PBE0, 6 runs (118 atoms): 195 to 764 s each on 16 vCPUs (AMD EPYC, Intel Xeon).", "melt and quench of the insulator on the channel with PET-MAD, 10 runs (295 atoms): 1,204 to 1,750 s each on 16 vCPUs (AMD EPYC, Intel Xeon).", "r²SCAN relaxation of the stack in the DFT code, 10 runs (385 atoms): 396 to 827 s each on 16 vCPUs (Intel Xeon)."]}